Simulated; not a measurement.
{"formula": "Rb2FeCl2F2", "space_group": "C2/m", "property": "magnetic ground state among collinear orders", "method": {"name": "r²SCAN+U (U = 2.5 eV on Fe)", "program": "dft", "known_error": "On oxides and halides with a U in our tests, it told rightly whether a magnet has a net moment or is an antiferromagnet in 158 of 184, missed measured ordered moments by 0.3 μB on average, and gave an order to 10 of 11 that really have none. Its competing phases and elements may have used any of our builds. Put on one zero, their energies agreed within 0.13 meV per atom in nine of ten, but about one magnetic run in fifty ended in another state."}, "notes": ["The moments are spins alone, and a site's is that within a sphere whose radius is about 0.4 of its atom's shortest bond.", "In our tests on five chlorides and bromides, the gap in r²SCAN with a U was up to 1.5 eV too narrow. We have tested no fluoride, whose gap may be several eV too narrow."], "caution": "Some of these results are doubtful; see the notes after them.", "values": {"magnetic_order": "ferromagnetic", "kind_of_order_is_decided_in_this_method": false, "net_moment_μB_per_formula_unit": 4.0, "magnetisation_T": 0.29, "site_moments_μB": {"Fe": 3.33, "Cl": 0.04, "F": 0.05}, "list_of_orders": [{"order": "spins opposed in none of the Fe–Fe pairs at 3.96 Å, none at 6.70 Å and all at 7.19 Å", "energy_meV_per_magnetic_atom": -0.1}, {"order": "spins opposed in none of the Fe–Fe pairs at 3.96 Å, all at 6.70 Å and all at 7.19 Å", "energy_meV_per_magnetic_atom": -0.1}, {"order": "spins opposed in none of the Fe–Fe pairs at 3.96 Å, all at 6.70 Å and half at 7.19 Å", "energy_meV_per_magnetic_atom": -0.1}, {"order": "spins opposed in none of the Fe–Fe pairs at 3.96 Å, half at 6.70 Å and half at 7.19 Å", "energy_meV_per_magnetic_atom": -0.1}, {"order": "parallel spins", "energy_meV_per_magnetic_atom": 0}, {"order": "spins opposed in all of the Fe–Fe pairs at 3.96 Å, half at 6.70 Å and half at 7.19 Å", "energy_meV_per_magnetic_atom": 3.6}]}, "structure": {"cell": {"a": 12.793, "b": 3.963, "c": 7.332, "beta": 119.99}, "sites": [["Rb", "4i", 0.1779, 0, 0.7059], ["Fe", "2a", 0, 0, 0], ["Cl", "4i", 0.4562, 0, 0.7285], ["F", "4i", 0.1659, 0, 0.0723]], "relaxed_in": "r²SCAN+U (U = 2.5 eV on Fe)", "starting_structure": "a calculated one from the Alexandria database"}, "ground_state": {"method": "r²SCAN+U", "program": "dft", "energy_above_hull_meV_per_atom": 15}, "notes_on_the_results": {"notes": ["By their coarse meshes of k-points, the list's energies can be several meV off.", "The magnetic order is undecided, since the lowest states are too close to rank with confidence. One of them has opposed spins and no net moment, and the values are for another.", "No state is clearly lower than this one, of those found from 11 collinear starts. The list's distances and energies, per Fe, are from rougher runs with fewer k-points, on the structure relaxed from parallel spins. With the full k-points, and relaxed only where that promised a gain, the best other state lies 0.1 meV per Fe lower. That is so slight that parallel spins are shown by convention. The gap depends on the order: in r²SCAN+U and on the same k-points, another state, with opposed spins and no net moment, has a gap that is 0.06 eV wider. The list leaves out further states, from −0.1 up.", "The electrons with a U may settle in several states, and this is the lowest that a search found in this cell."]}}